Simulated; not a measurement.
{"formula": "Cs2NaNiBr6", "space_group": "P-3m1", "property": "orbital make-up of the electronic states", "method": {"name": "r²SCAN+U+rVV10 (U = 2.4 eV on Ni), with Löwdin's projections of the states", "program": "our DFT code", "known_error": "In our tests on eleven compounds of Cr to Ni, VASP's U, which acts on other orbitals than our DFT code's, gave the d states 1 to 9 points more of the valence edge, in one made the lowest empty state another band's, and moved the d states' centre up by up to 0.4 eV and the anion's p down by up to 0.6 in the five where those were compared, while another choice of orbitals often changes a share by 10 to 60% of itself."}, "notes": ["Our DFT code projects the states on free atoms' orbitals, made orthogonal by Löwdin's method, and our own script averages over energy, so counts and shares are approximate.", "A shell's centre is the mean energy of the middle 80% of its filled states, over all its element's atoms, and its marks are the means around their 10% and 90% points. Its count includes its share of the bonds, so a formally empty shell has one too.", "Energies are from the Fermi level, and states are counted down to −12 eV, or −17 for Cs 5p and Br 4p. A shell may have gaps between its marks, so its centre is a mean and needn't be a level. Weight in a distant band can pull a mark far out, and the centre too.", "The U lowers the filled states of the shell that it acts on and raises the empty ones, so these figures depend on its size.", "Densities of states are of both spins, and are converged to about 5%, except beside narrow peaks and in dips. Those at the Fermi level are averaged over about 0.1 eV, so beside a steep edge they take in its tail.", "The empty d shell of Cs isn't projected on, though those of Ca, Sr and Ba are. So the other atoms' figures take in part of that weight, and can read up to about a fifth higher than they would beside one of those three.", "The rest of the states lies in shells that aren't named, such as most elements' outer s, or in no orbital, as between the atoms. Most metals' empty p shells aren't projected on, so their neighbours' counts and shares take in part of that weight.", "These states are calculated without spin–orbit coupling, which would split Br 4p and Cs 5p.", "The remaining notes are on the crystal's structure and ground state.", "r²SCAN+U+rVV10 can choose the wrong magnetic order, or give one to a crystal that really has none."], "caution": "The crystal's structure or ground state is in some doubt; see the notes after the results.", "values": {"filled_shells": {"Cs 5p": {"electrons_per_atom": 6.0, "centre_eV": -6.67, "lower_mark_eV": -6.7, "upper_mark_eV": -6.5}, "Ni 3d": {"electrons_per_atom": 8.3, "centre_eV": -3.48, "lower_mark_eV": -4.9, "upper_mark_eV": -1.6}, "Br 4p": {"electrons_per_atom": 5.5, "centre_eV": -1.4, "lower_mark_eV": -3.2, "upper_mark_eV": -0.4}}, "states_at_the_fermi_level_per_eV_per_atom": 0.24, "mean_states_per_eV_per_atom_in_ranges_from_the_fermi_level": {"−1.5 to 0 eV": 1.37, "−0.3 to 0 eV": 0.63, "0 to 0.3 eV": 0.33, "0 to 1.5 eV": 0.067}, "shares_at_the_fermi_level_percent": {"Br 4p": 91, "Ni 3d": 8, "the rest": 1}, "states_at_the_fermi_level_per_eV_per_atom_of_its_element": {"Ni 3d": 0.2, "Br 4p": 0.36}}, "structure": {"cell": {"a": 7.36, "c": 6.681}, "sites": [["Cs", "2d", "1/3", "2/3", 0.2505], ["Na", "1a", 0, 0, 0], ["Ni", "1b", 0, 0, 0.5], ["Br", "6i", 0.1641, 0.8359, 0.715]], "relaxed_in": "r²SCAN+U+rVV10 (U = 2.4 eV on Ni)", "starting_structure": "a calculated one from the Alexandria database"}, "ground_state": {"method": "r²SCAN+U+rVV10", "program": "our DFT code", "energy_above_hull_meV_per_atom": 73, "magnetic_order": "ferromagnetic", "kind_of_order_is_decided_in_this_method": false}, "notes_on_the_results": {"notes": ["Within 1.5 eV of the Fermi level the density of states, per eV and atom and averaged over about 0.1 eV, is highest (1.98) at −0.45 eV. It stays above half of that from −1.88 to −0.23 eV, which reaches beyond those 1.5 eV. Within 1.5 eV of the Fermi level it is lowest (0.000) at +1.20 eV.", "The remaining notes are on the crystal's structure and ground state.", "The magnetic order is undecided, since the lowest states are too close to rank with confidence.", "The electrons with a U may settle in several states, and this is the lowest that a search found in this cell.", "The crystal comes out as a metal with its U, which suits insulators: a U favours moments, and an order of charges or orbitals that would open a gap can be missed."]}, "run_times": {"this_property": ["Our DFT code, r²SCAN+U+rVV10 single point with density of states (10 atoms, 6×6×6 k-mesh, 1,210-point k-mesh for the density of states, spin-polarised): 64 s on 16 vCPUs (Intel Xeon)."]}}